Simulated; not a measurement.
{"fragment": "CCHCHCCCO", "formula": "C6H2O", "face": "Mo(111)", "about": "Part of a network of reactions for the thermal atomic layer deposition of Mo on itself. The slab was cut from the crystal at rev-vdW-DF2's lattice (a = 3.149 Å), and is 9.7 Å thick, with its lowest 50% of atoms held. In rev-vdW-DF2 its surface energy is 8% above that of the lowest face that was tried, (110). In rev-vdW-DF2's tests of this slab with Cl, CO and an adatom, a finer k-mesh than the energies' moved an energy of adsorption by up to 0.03 eV (1.5%), a wider cell (where the site was the same) by 0.010 eV (0.6%), and more held layers by 0.06 eV (3.7%), where the percentages are of those energies' mean size.", "method": "Plane-wave PAW DFT. rev-vdW-DF2 made the structures and vibrations, from starts that learned potentials proposed, and r²SCAN+rVV10, optB88-vdW and RPBE are single points on those structures. optB88-vdW is close kin to rev-vdW-DF2, so their agreement shows little, and RPBE has no dispersion, so it binds large fragments too weakly. A star marks what is adsorbed. Each fragment is alone in its cell on a clean face, where a film that grows is crowded and rough. Energies are electronic, with no zero-point energy unless they say so. The slab is Mo84, with its lowest 42 atoms held, in a cell of 1.20 nm² by 25 Å, with a dipole correction. Its k-mesh is 2×2 shifted for structures and 3×3 shifted for energies, which are extrapolated from a Gaussian smearing of 0.2 eV. Each energy had a search for lower electronic states. rev-vdW-DF2's also tested for a magnet, and the other methods have spin only where it found one. Free molecules and solids were relaxed in rev-vdW-DF2 too, in cells and meshes of their own, and each method has one cutoff for them and the slab. Atoms count as bonded within 1.22 times the sum of their covalent radii plus 0.1 Å, and hollows of different stacking aren't told apart. Wavenumbers are with the slab held still, so by the reduced mass the stretch of a bond to one of its atoms is too low, by up to about half where that atom is much the lighter.", "search": "The learned potential PET-MAD relaxed 112 starts, which were made by docking it at random sites. It then tried 96 changes to the lowest. Another learned potential relaxed 144 more starts. DFT relaxed 5 of the proposed structures.", "known_errors": ["Against 9 binding energies of H, O and small molecules on Ru, Rh and Ir, derived from measurements, the mean absolute error was 0.33 eV (29% of the mean size) in rev-vdW-DF2, 0.49 (43%) in r²SCAN+rVV10, 0.33 (29%) in optB88-vdW and 0.29 (25%) in RPBE. In rev-vdW-DF2, all of them were too strong. RPBE's error is mostly that of NH₃ and two alkanes, which it binds too weakly or not at all. In rev-vdW-DF2, 7 differences between them of over 0.2 eV (0.61 on average) were 25% off, and 100% had the right sign. So rev-vdW-DF2 missed our pass mark (0.2 eV and 25%, with differences under 50% off and 85% right in sign). Trends between faces are barely tested. No measured case had a halogen, a precursor or a large ligand, or was on Mo or a compound.", "A random 75 early fragments were searched again, about three times as hard and from another seed. In rev-vdW-DF2 that found a state over 0.1 eV lower (3% of a mean formation energy) in 6 of them, by at most 0.8 eV. The larger ones among them had had about 50 to 65 starts on PET-MAD, where later ones have 112."], "first_starts_that_became_something_else_on_PET-MAD": {"CCHCHCCC* + O*": 3, "cyclo[CCH(CCCO)CH]*": 2, "cyclo[C(O)CCCHCHC]*": 1, "cyclo[C(CO)CCHCHC]*": 1}, "formation_energy_eV": {"reaction": "6 CH4(g) + H2O(g) → CCHCHCCCO* + 12 H2(g)", "rev-vdW-DF2": 5.18, "r²SCAN+rVV10": 5.93, "optB88-vdW": 5.39, "RPBE": 7.52, "range": "2.34 eV, 39% of their mean size (0.75 eV without RPBE)", "signs": "agree"}, "in_rev-vdW-DF2": {"bonded": "C to 4 Mo (×2); C to 1 Mo; C to 2 Mo (×2); C to 3 Mo; O to 1 Mo", "bonds_to_the_slab_Å": {"C1–Mo(s)": [2.2, 2.22, 2.23, 2.24], "C2–Mo(s)": [2.23], "C4–Mo(s)": [2.53, 2.55], "C6–Mo(s)": [2.08, 2.21], "C7–Mo(s)": [2.18, 2.21, 2.41], "C8–Mo(s)": [2.27, 2.37, 2.4, 2.43], "O9–Mo(s)": [2.03]}, "own_bonds_Å": {"C1–C2": 1.44, "C2–H3": 1.1, "C2–C4": 1.46, "C4–H5": 1.1, "C4–C6": 1.45, "C6–C7": 1.45, "C7–C8": 1.44, "C8–O9": 1.35}, "bader_charge_e": -3.05, "bader_charges_e": {"C1": -0.87, "C2": -0.16, "H3": 0.04, "C4": -0.17, "H5": 0.04, "C6": -0.41, "C7": -0.58, "C8": 0.12, "O9": -1.05}, "work_function_eV": {"clean": 4.27, "with_it": 4.4}, "d_band_centre_of_the_bonded_atoms_when_clean_eV": -0.17, "largest_move_of_a_slab_atom_Å": 0.19, "wavenumbers_cm-1": "189 217 249 286 296 326 350 387 404 443 472 479 531 644 705 747 800 817 940 1039 1111 1172 1267 1272 1318 2964 2990", "poses_and_their_eV_above_it_on_the_structures_mesh": [["C to 4 Mo (×2); C to 1 Mo; C to 2 Mo (×2); C to 3 Mo; O to 1 Mo", 0.0], ["C to 4 Mo (×2); C to 1 Mo (×2); C to 2 Mo; C to 3 Mo; O to 1 Mo", 0.31], ["C to 4 Mo (×2); C to 1 Mo; C to 2 Mo (×2); C to 3 Mo; O to 1 Mo", 0.32], ["C to 4 Mo (×3); C to 1 Mo; C to 2 Mo; O to 1 Mo", 0.38], ["C to 4 Mo (×3); C to 1 Mo; C to 2 Mo (×2); O to 1 Mo", 0.41]], "structure_Å": "C1 0.00 0.00 0.55; C2 -0.84 0.25 1.70; H3 -0.40 0.71 2.59; C4 -2.27 -0.02 1.73; H5 -2.84 0.59 2.45; C6 -2.94 -1.20 1.23; C7 -4.31 -1.17 0.75; C8 -5.59 -1.84 0.81; O9 -5.87 -2.84 1.67; Mo(s) -0.56 -0.66 -1.46; Mo(s) 1.22 1.38 -0.69; Mo(s) -1.35 1.71 0.10; Mo(s) 1.90 -1.07 0.05; Mo(s) -3.08 -0.08 -0.67; Mo(s) -2.15 -2.74 0.06; Mo(s) -4.75 -2.13 -1.42; Mo(s) -5.70 0.41 0.07; Mo(s) -7.30 -1.58 -0.66; Mo(s) -6.36 -4.04 0.12"}, "run_times": ["a search for a fragment's poses with the learned potential PET-MAD (93 atoms): 1,198 s on 16 vCPUs (Intel Xeon).", "relaxations with a learned potential, and not DFT (93 atoms): 22 s on one shared H100.", "rev-vdW-DF2 relaxation of a slab, 6 runs (84 to 93 atoms): 71 to 329 s each on 16 vCPUs (AMD EPYC, Intel Xeon).", "rev-vdW-DF2 single point on a slab, with a search for lower electronic states, 3 runs (84 to 93 atoms): 55 to 929 s each on 16 vCPUs (AMD EPYC, Intel Xeon).", "r²SCAN+rVV10 single point on a slab, with a search for lower electronic states, 2 runs (84 to 93 atoms): 183 to 662 s each on 16 vCPUs (AMD EPYC, Intel Xeon).", "optB88-vdW single point on a slab, with a search for lower electronic states, 2 runs (84 to 93 atoms): 70 to 81 s each on 16 vCPUs (AMD EPYC, Intel Xeon).", "RPBE single point on a slab, with a search for lower electronic states, 2 runs (84 to 93 atoms): 66 to 168 s each on 16 vCPUs (AMD EPYC, Intel Xeon).", "rev-vdW-DF2 force constants of an adsorbate by finite differences in the DFT code, 2 runs (93 atoms): 767 to 1,024 s each on 16 vCPUs (AMD EPYC, Intel Xeon)."]}